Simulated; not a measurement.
{"formula": "Y3SbO7", "space_group": "Cmcm", "property": "electric field gradients and quadrupole couplings", "method": {"name": "r²SCAN", "program": "dft", "known_error": "In our tests on 74 crystals, 83 quadrupole couplings of various elements lay typically 10% from the measured ones, and within 25% four times in five, though small ones can be far off."}, "notes": ["The gradients are for atoms at rest. Vzz is the tensor's principal value of largest size. A coupling is the size of eQVzz/h, for the isotope's tabulated quadrupole moment Q (Stone, IAEA, INDC(NDS)-0833, 2021). A site's number counts its element's sites in the structure's order.", "Spin–orbit coupling is left out, which can move the gradients at and beside Sb. In our tests it moved some heavy elements' by next to nothing, and Bi's in Bi₂Se₃ by over half.", "The remaining notes are on the crystal's structure and ground state.", "The gap in r²SCAN is typically 20 to 30% too narrow, by our tests."], "caution": "Some of these results are doubtful; see the notes after them.", "values": {"sites": {"Y1": {"Vzz_1e21_V_per_m2": -11.0, "asymmetry": 0.94}, "Y2": {"Vzz_1e21_V_per_m2": -8.32, "asymmetry": 0.76}, "Sb": {"Vzz_1e21_V_per_m2": 13.4, "asymmetry": 0.32, "Vzz_axis": "along c", "isotope": "121Sb", "quadrupole_coupling_size_MHz": 176, "highest_NQR_line_MHz": 51.7}, "O1": {"Vzz_1e21_V_per_m2": -2.9, "asymmetry": 0.69, "isotope": "17O", "quadrupole_coupling_size_MHz": 1.79, "highest_NQR_line_MHz": 0.499}, "O2": {"Vzz_1e21_V_per_m2": -6.99, "asymmetry": 0.95, "isotope": "17O", "quadrupole_coupling_size_MHz": 4.32, "highest_NQR_line_MHz": 1.15}, "O3": {"Vzz_1e21_V_per_m2": 0.71, "asymmetry": 0.78, "isotope": "17O", "quadrupole_coupling_size_MHz": 0.442, "highest_NQR_line_MHz": 0.121}, "O4": {"Vzz_1e21_V_per_m2": 7.7, "asymmetry": 0.18, "isotope": "17O", "quadrupole_coupling_size_MHz": 4.77, "highest_NQR_line_MHz": 1.42}}}, "structure": {"cell": {"a": 7.421, "b": 10.495, "c": 7.462}, "sites": [["Y", "4a", 0, 0, 0], ["Y", "8g", 0.2343, 0.2657, 0.25], ["Sb", "4b", 0, 0.5, 0], ["O", "4c", 0, 0.1377, 0.25], ["O", "4c", 0, 0.4321, 0.25], ["O", "4c", 0, 0.8704, 0.25], ["O", "16h", 0.196, 0.3755, 0.53]], "relaxed_in": "r²SCAN", "starting_structure": "a calculated one from the Materials Project"}, "ground_state": {"method": "r²SCAN", "program": "dft", "energy_above_hull_meV_per_atom": 0, "magnetic_order": "none"}, "notes_on_the_results": {"notes": ["By Löwdin's projections, Sb's p orbital along the axis of Vzz holds 0.58 electrons, and the two across it 0.60 each on average. These counts move charge from anions to cations, so they compare only between sites with like neighbours, and to about 0.03 electron. So small an imbalance says little about the gradient.", "Where the asymmetry is near 1, Vzz's sign and axis say little.", "The remaining notes are on the crystal's structure and ground state.", "Learned potentials relaxed some other structures of this formula and put them higher, and DFT didn't calculate them, so one may still be lower."]}, "run_times": {"this_property": ["r²SCAN single point with electric field gradients (22 atoms, 128 k-points): 11 s on 4 vCPUs (AMD EPYC).", "r²SCAN single point (22 atoms, 128 k-points): 16 s on 4 vCPUs (AMD EPYC).", "Together these used 1.8 vCPU-minutes."]}}